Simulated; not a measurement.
{"formula": "ScAuSi", "space_group": "P-62m", "property": "relaxed structure and formation energy", "method": {"name": "r²SCAN", "program": "our DFT code", "known_error": "On alloys and other crystals with few anions or none in our tests, it missed measured formation enthalpies by 0.05 eV per atom and volumes by 1.5% on average. Its competing phases and elements may have used any of our builds. Put on one zero, their energies agreed within 0.13 meV per atom in nine of ten, but about one magnetic run in fifty ended in another state."}, "notes": ["A learned potential took the relaxation's first steps, and DFT finished it. No distortion of lower symmetry was looked for, except any that an order of spins or orbitals brings, so the crystal may be unstable against one.", "The values with spin–orbit coupling rest on a further run, with no atom moved. All the others leave it out. In our tests on six compounds, our DFT code and VASP differed by 0.01 eV per atom on average in the coupling's effect on the formation energy.", "The hull is built from a list of measured and predicted phases of these elements, in the same method. Most of those were relaxed by a learned potential and then loosely by DFT, which in a few left the potential's cell as it was.", "In our tests the cohesive energies of 22 transition metals missed by 0.4 eV per atom on average, and a compound carries its elements' errors in proportion.", "The states at the Fermi level are averaged over about 0.1 eV.", "A label such as Si1 counts that element's sites, in the structure's order.", "The formation energy is relative to hcp Sc (ferromagnetic in r²SCAN, unlike the real metal; the moments lower that metal by about 40 meV per Sc atom), fcc Au and diamond Si."], "structure": {"cell": {"a": 6.732, "c": 3.981}, "sites": [["Sc", "3f", 0.4147, 0, 0], ["Au", "3g", 0.7361, 0, 0.5], ["Si", "1a", 0, 0, 0], ["Si", "2d", "1/3", "2/3", 0.5]], "relaxed_in": "r²SCAN", "before_relaxation": {"source": "a calculated one from the Open Quantum Materials Database", "space_group": "P-62m", "cell": {"a": 6.76, "c": 4.011}, "sites": [["Sc", "3f", 0.4159, 0, 0], ["Au", "3g", 0.7373, 0, 0.5], ["Si", "1a", 0, 0, 0], ["Si", "2d", "1/3", "2/3", 0.5]]}}, "values": {"formation_energy_eV_per_atom": -0.796, "energy_above_hull_meV_per_atom": 9, "cohesive_energy_eV_per_atom": 4.84, "band_gap_eV": 0.0, "states_at_fermi_level_per_eV_per_atom": 0.22, "unenhanced_sommerfeld_coefficient_mJ_per_K2_per_mol_of_atoms": 0.51, "density_g_per_cm3": 8.61, "volume_Å3_per_atom": 17.36, "magnetic_order": "none", "formation_energy_with_spin_orbit_eV_per_atom": -0.82, "band_gap_with_spin_orbit_eV": 0.0, "states_at_fermi_level_with_spin_orbit_per_eV_per_atom": 0.22, "dimensions_of_bonding": 3, "is_polar": false, "nearest_neighbours_Å": {"Au–Si": 2.51, "Sc–Si": 2.79}, "neighbours": {"Sc": "5 Si (1 at 2.79 and 4 at 2.84 Å), 6 Au (2 at 2.94 and 4 at 3.15 Å) and 4 Sc at 3.51 Å", "Au": "4 Si (2 at 2.51 and 2 at 2.67 Å), 6 Sc (2 at 2.94 and 4 at 3.15 Å) and 2 Au at 3.08 Å [distorted cuboctahedron]", "Si1": "6 Au at 2.67 Å and 3 Sc at 2.79 Å", "Si2": "3 Au at 2.51 Å and 6 Sc at 2.84 Å"}, "shortest_distances_of_other_pairs_Å": {"Si–Si": 3.89}, "lowest_mixture_of_other_formulas": [{"formula": "Sc2AuSi2", "space_group": "P4/mbm", "share_of_atoms": 0.556, "formation_energy_eV_per_atom": -0.82, "structure_is_from": "OQMD"}, {"formula": "ScAu2", "space_group": "I4/mmm", "share_of_atoms": 0.333, "formation_energy_eV_per_atom": -0.874, "structure_is_from": "the Materials Project"}, {"formula": "Si", "share_of_atoms": 0.111}], "energy_above_that_mixture_meV_per_atom": -49}, "measured": ["Measured on ScSiAu (P-6m2): volume 17.42 Å³/atom (diffraction)."], "notes_on_the_results": {"notes": ["The crystal lies 9 meV per atom above another structure of this formula, a measured one (COD 1510292) in space group P-6m2. That structure has a formation energy of −0.805 eV per atom and 17.7 Å³ per atom, and is listed with 6 atoms in its primitive cell. On its own mesh of k-points, that structure's gap is zero in r²SCAN.", "No lower state came from starting with parallel spins.", "It has no gap, as the valence and conduction bands overlap, by at least 0.26 eV.", "With spin–orbit coupling it has no gap, as the valence and conduction bands overlap by at least 0.27 eV. Without it there is none, as they overlap by at least 0.26 eV. The two overlaps come from different k-points, so a change in them needn't all be the coupling's."]}, "run_times": {"relaxation_and_ground_state": ["The learned potential PET-MAD, first guess at the structure, which DFT may not use (9 atoms): 15 s on 4 vCPUs (Intel Xeon).", "Our DFT code, r²SCAN single point, 5 runs (9 atoms): from 12 s (243 k-points, light settings) to 30 s (96 k-points, spin-polarised) on 4 vCPUs (Intel Xeon), summing to 1.8 min.", "Our DFT code, r²SCAN relaxation (9 atoms, 360 k-points, 5 steps): 29 s on 4 vCPUs (Intel Xeon).", "Our DFT code, r²SCAN single point with band energies, 2 runs (9 atoms, 360 k-points): 16 s (bands at 144 k-points) and 18 s (bands at 391 k-points) on 16 vCPUs (Intel Xeon).", "Our DFT code, r²SCAN single point with band energies, 2 runs (9 atoms, 360 k-points): 16 s (bands at 8 k-points) and 17 s (bands at 11 k-points) on 4 vCPUs (Intel Xeon).", "Our DFT code, r²SCAN single point with density of states (9 atoms, 200 k-points, 1,600-point k-mesh for the density of states): 23 s on 4 vCPUs (Intel Xeon).", "Our DFT code, r²SCAN+SOC single point with density of states (9 atoms, 200 k-points, 1,600-point k-mesh for the density of states): 27 s on 16 vCPUs (Intel Xeon).", "Our DFT code, r²SCAN+SOC single point with band energies (9 atoms, 200 k-points, bands at 11 k-points): 23 s on 16 vCPUs (Intel Xeon).", "Together these used 36 vCPU-minutes."]}}